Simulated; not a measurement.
{"case": "Mg in place of Ge or Si at the interface of Ge on Si(111)", "method": "The results below are calculated by density functional theory, and not measured. Each follows the name of its functional. The learned potential PET-MAD relaxed 137 starting structures. From its lowest and displacements of the best, r²SCAN in our DFT code (PAW, 500 eV, Gaussian smearing of 0.1 eV) relaxed 26 to 0.02 eV/Å on a shifted 3×3 k-mesh, and gave the listed sites' values on 9×9. The cell keeps the clean superlattice's size. HSE06, also in our DFT code, ran on the whole cell at r²SCAN's structures. Its value is its difference from r²SCAN on 3×3, added to r²SCAN's. Taking that on 2×2 instead moves the energies and shifts that are given by up to 0.01 eV. For 1 of HSE06's sites our DFT code warned that a state with a gap or unpaired electrons might lie lower, which wasn't pursued. Band edges are the bulk crystal's in the same functional, placed in the cell by the potential at its atoms. A site has spin only where a moment is given. Nothing has spin–orbit coupling.", "check_against_measurements": "Eight partition energies, of B, P and As between Si or Ge and SiGe and of Be and Zn at junctions on GaAs and InP, were compared with values worked out from measured concentrations, after scaling to the measured alloy where that differed. r²SCAN had the preferred side right in all eight and missed them by 0.05 eV (root mean square), and HSE06 by 0.07 eV, against 0.12 eV for guessing no preference. Arsenic was tested only against Ge, and the values on Si are means over two ordered alloys, of which that with 25% Ge gave P no preference. No measurement tested the segregation energies to the interface itself, the shifts, the offsets, any interstitial, any other dopant or host, or any other sort of junction.", "numerical_checks": "In 13 cases at such junctions, r²SCAN single points in VASP came within 0.02 eV of our DFT code's for one segregation energy each and any shift, and a finer k-mesh moved those by up to 0.02 eV. A longer search found no lower site for that energy. In eight more, with Li, Na, Cu, Br, Tl, Pb, Sc and Cd, r²SCAN in VASP came within 0.03 eV.", "limits": "This is one ordered interface at 0 K, with one dopant atom in each cell. It has no steps, dislocations, vacancies, clusters or second phases, which can dominate a real sample, and nothing tests whether so much of the dopant would dissolve.", "interface": "Calculated figures here are r²SCAN's, unless another method is named. The cell is a coherent (111) superlattice of 28 Å of Si and 30 Å of Ge, in the diamond structure, at r²SCAN's lattice constant of Si (a = 5.444 Å). The Ge is compressed by 4.1% in the plane. The interfaces lie between bilayers. In r²SCAN the clean cell has a gap of only 0.11 eV on a k-mesh through Γ, so a small shift of the bands can move charge between the layers. The atoms and the period were relaxed in r²SCAN from the ideal lattice's sites. No intermixed or stepped interface was tried, and there are no dislocations.", "definitions": "The segregation energy is that of the cell with Mg on the lowest site found at the interface, less that with it on the lowest found in one side's interior, both in place of Ge or Si. It is negative where the dopant prefers the interface, which reaches from about 4.5 Å under the boundary to 3.3 Å over it. The boundary is the height at which Si, below, meets Ge. The energies in sites count from that lowest site at the interface. Every cell is neutral and has one dopant, so in an interior too the dopants form a sheet. Its carriers can pass to the other side, 1 to 2 nm away, so that reference isn't a bulk crystal's at a set Fermi level. The shift is the rise that the dopant gives to the bands of Ge against those of Si, from the electrostatic potential at each side's deep atoms, followed along its slope to the boundary. Only one of the cell's two interfaces is doped. An offset is the edge of Ge less that of Si. Mg was also tried as an interstitial, with DFT only where the potential put that near the lowest. Sites that replace different atoms are compared at the chemical potentials that the crystals Si and Ge set.", "warnings": ["There is no value at a lower density, so how far the results are from a lone dopant's is untested."], "dopant_density_in_1e14_per_cm2": 1.95, "segregation_energy_eV": {"from the interior of Si": {"r2SCAN": -0.96, "HSE06": -0.96}, "from the interior of Ge": {"r2SCAN": 0.06, "HSE06": 0.07}}, "band_offset_shift_eV": {"r2SCAN": null, "HSE06": null}, "lowest_site_at_the_interface": {"relaxed_in": "r2SCAN", "place": "the second atomic layer of Ge", "sort": "in place of Ge", "height_over_the_boundary_A": 2.3, "neighbours": "4 Ge at 2.47 to 2.56 Å", "replaces_atom": 77}, "partition_energy_eV": {"inside Ge less inside Si": {"r2SCAN": -1.03, "HSE06": -1.03}}, "band_offsets_eV": {"r2SCAN": {"clean": {"valence": 0.84, "conduction": 0.27}}, "HSE06": {"clean": {"valence": 0.95, "conduction": 0.35}}}, "sites": [{"relaxed_in": "r2SCAN", "place": "the interior of Si", "sort": "in place of Si", "height_over_the_boundary_A": -14.6, "neighbours": "4 Si at 2.49 to 2.61 Å", "replaces_atom": 33, "counts_as_the_interface": false, "energy_eV": {"r2SCAN": 0.96, "HSE06": 0.96}}, {"relaxed_in": "r2SCAN", "place": "the sixth atomic layer of Si", "sort": "in place of Si", "height_over_the_boundary_A": -8.3, "neighbours": "4 Si at 2.49 to 2.61 Å", "replaces_atom": 49, "counts_as_the_interface": false, "energy_eV": {"r2SCAN": 0.97}}, {"relaxed_in": "r2SCAN", "place": "the third atomic layer of Si", "sort": "in place of Si", "height_over_the_boundary_A": -4.3, "neighbours": "4 Si at 2.50 to 2.58 Å", "replaces_atom": 61, "counts_as_the_interface": true, "energy_eV": {"r2SCAN": 0.9}, "band_offset_shift_eV": {"r2SCAN": null}}, {"relaxed_in": "r2SCAN", "place": "the second atomic layer of Si", "sort": "in place of Si", "height_over_the_boundary_A": -2.1, "neighbours": "4 Si at 2.49 to 2.60 Å", "replaces_atom": 65, "counts_as_the_interface": true, "energy_eV": {"r2SCAN": 0.89}, "band_offset_shift_eV": {"r2SCAN": null}}, {"relaxed_in": "r2SCAN", "place": "the first atomic layer of Si", "sort": "in place of Si", "height_over_the_boundary_A": -1.1, "neighbours": "1 Ge at 2.50 Å and 3 Si at 2.56 to 2.57 Å", "replaces_atom": 69, "counts_as_the_interface": true, "energy_eV": {"r2SCAN": 0.69}, "band_offset_shift_eV": {"r2SCAN": null}}, {"relaxed_in": "r2SCAN", "place": "the first atomic layer of Ge", "sort": "in place of Ge", "height_over_the_boundary_A": 1.0, "neighbours": "1 Si at 2.47 Å and 3 Ge at 2.56 to 2.58 Å", "replaces_atom": 73, "counts_as_the_interface": true, "energy_eV": {"r2SCAN": 0.17}, "band_offset_shift_eV": {"r2SCAN": null}}, {"relaxed_in": "r2SCAN", "place": "the second atomic layer of Ge", "sort": "in place of Ge", "height_over_the_boundary_A": 2.3, "neighbours": "4 Ge at 2.47 to 2.56 Å", "replaces_atom": 77, "counts_as_the_interface": true, "energy_eV": {"r2SCAN": 0.0, "HSE06": 0.0}, "band_offset_shift_eV": {"r2SCAN": null, "HSE06": null}}, {"relaxed_in": "r2SCAN", "place": "the interior of Ge", "sort": "in place of Ge", "height_over_the_boundary_A": 14.3, "neighbours": "4 Ge at 2.47 to 2.55 Å", "replaces_atom": 105, "counts_as_the_interface": false, "energy_eV": {"r2SCAN": -0.06, "HSE06": -0.07}}], "change_in_an_electrons_potential_energy": {"about": "In r²SCAN, with the dopant on that lowest site: the median over the other atoms in slices of 4 Å, against the deep atoms of Si.", "height_over_the_boundary_A": [-27, -22, -17, -14, -10, -6, -2, 2, 6, 10, 14, 18, 22, 26, 29], "eV": [-0.08, -0.06, -0.03, 0.0, 0.02, 0.07, 0.1, 0.04, 0.12, 0.04, -0.05, -0.09, -0.1, -0.1, -0.09]}, "why_null": ["For r²SCAN's shift, HSE06's shift and a shift in sites: the doped cell has a partly filled band or bent bands, so that the shift depends on where it's read."], "structures": {"about": "Cartesian positions in Å, both relaxed in r²SCAN. The doped one has the lowest site at the interface, and began from PET-MAD's relaxed structure. Atoms count from 1.", "cell": [[7.6995, 0.0, 0.0], [-3.8497, 6.668, 0.0], [0.0, 0.0, 58.1917]], "boundary_z": 27.82, "clean": ["Si 0.001 -0.001 0.702", "Si -1.924 3.333 0.703", "Si 3.851 0.000 0.702", "Si 1.926 3.333 0.702", "Si 0.001 2.222 1.483", "Si -1.924 5.556 1.483", "Si 3.851 2.222 1.483", "Si 1.926 5.556 1.483", "Si 0.001 2.222 3.841", "Si -1.924 5.556 3.841", "Si 3.850 2.222 3.841", "Si 1.925 5.556 3.841", "Si 1.926 1.111 4.627", "Si 0.001 4.445 4.627", "Si 5.775 1.111 4.627", "Si 3.850 4.445 4.627", "Si 1.925 1.111 6.984", "Si 0.000 4.445 6.984", "Si 5.774 1.111 6.983", "Si 3.850 4.445 6.983", "Si 0.000 0.000 7.769", "Si -1.925 3.334 7.769", "Si 3.850 0.000 7.769", "Si 1.925 3.334 7.769", "Si -0.001 0.000 10.125", "Si -1.926 3.334 10.125", "Si 3.849 0.000 10.125", "Si 1.924 3.334 10.125", "Si 0.000 2.223 10.910", "Si -1.925 5.557 10.911", "Si 3.849 2.223 10.911", "Si 1.924 5.557 10.911", "Si -0.001 2.223 13.267", "Si -1.926 5.557 13.267", "Si 3.848 2.223 13.267", "Si 1.924 5.557 13.267", "Si 1.924 1.112 14.052", "Si -0.001 4.446 14.052", "Si 5.774 1.112 14.052", "Si 3.849 4.446 14.052", "Si 1.923 1.112 16.409", "Si -0.002 4.446 16.409", "Si 5.773 1.112 16.409", "Si 3.848 4.446 16.409", "Si -0.001 0.001 17.194", "Si -1.926 3.335 17.194", "Si 3.848 0.001 17.194", "Si 1.923 3.335 17.194", "Si -0.002 0.001 19.551", "Si -1.927 3.335 19.551", "Si 3.848 0.001 19.551", "Si 1.923 3.335 19.551", "Si -0.002 2.224 20.336", "Si -1.927 5.558 20.336", "Si 3.848 2.224 20.336", "Si 1.923 5.558 20.336", "Si -0.003 2.224 22.693", "Si -1.928 5.558 22.693", "Si 3.847 2.224 22.693", "Si 1.922 5.558 22.693", "Si 1.922 1.113 23.478", "Si -0.002 4.447 23.478", "Si 5.772 1.113 23.478", "Si 3.847 4.447 23.478", "Si 1.922 1.113 25.837", "Si -0.003 4.447 25.837", "Si 5.772 1.113 25.837", "Si 3.847 4.447 25.837", "Si -0.003 0.001 26.617", "Si -1.927 3.335 26.617", "Si 3.847 0.002 26.617", "Si 1.922 3.335 26.617", "Ge -0.003 0.001 29.015", "Ge -1.927 3.336 29.015", "Ge 3.847 0.002 29.015", "Ge 1.922 3.335 29.015", "Ge -0.002 2.224 29.899", "Ge -1.927 5.558 29.899", "Ge 3.847 2.224 29.899", "Ge 1.922 5.558 29.899", "Ge -0.003 2.223 32.340", "Ge -1.928 5.557 32.340", "Ge 3.847 2.224 32.340", "Ge 1.922 5.558 32.340", "Ge 1.923 1.112 33.221", "Ge -0.002 4.446 33.221", "Ge 5.772 1.112 33.221", "Ge 3.847 4.446 33.221", "Ge 1.923 1.112 35.664", "Ge -0.002 4.446 35.665", "Ge 5.772 1.112 35.664", "Ge 3.847 4.446 35.664", "Ge -0.002 0.001 36.546", "Ge -1.927 3.335 36.546", "Ge 3.848 0.001 36.546", "Ge 1.923 3.334 36.546", "Ge -0.002 0.001 38.989", "Ge -1.926 3.334 38.990", "Ge 3.848 0.000 38.990", "Ge 1.924 3.334 38.990", "Ge -0.001 2.223 39.871", "Ge -1.926 5.557 39.871", "Ge 3.849 2.223 39.871", "Ge 1.924 5.557 39.871", "Ge -0.001 2.222 42.315", "Ge -1.926 5.557 42.315", "Ge 3.849 2.223 42.315", "Ge 1.924 5.556 42.315", "Ge 1.925 1.111 43.196", "Ge -0.001 4.445 43.196", "Ge 5.774 1.111 43.196", "Ge 3.849 4.445 43.196", "Ge 1.925 1.111 45.640", "Ge 0.000 4.445 45.640", "Ge 5.775 1.111 45.640", "Ge 3.850 4.445 45.640", "Ge 0.000 -0.001 46.521", "Ge -1.925 3.333 46.522", "Ge 3.850 -0.001 46.521", "Ge 1.925 3.334 46.522", "Ge 0.001 -0.001 48.965", "Ge -1.924 3.333 48.965", "Ge 3.850 -0.001 48.965", "Ge 1.925 3.333 48.965", "Ge 0.001 2.222 49.847", "Ge -1.924 5.556 49.847", "Ge 3.851 2.221 49.847", "Ge 1.926 5.556 49.847", "Ge 0.001 2.222 52.290", "Ge -1.924 5.556 52.290", "Ge 3.850 2.222 52.290", "Ge 1.926 5.556 52.290", "Ge 1.926 1.110 53.171", "Ge 0.001 4.444 53.171", "Ge 5.776 1.111 53.171", "Ge 3.851 4.444 53.171", "Ge 1.926 1.111 55.612", "Ge 0.001 4.445 55.612", "Ge 5.775 1.111 55.612", "Ge 3.851 4.445 55.612", "Ge 0.001 -0.001 56.497", "Ge -1.924 3.333 56.497", "Ge 3.851 -0.001 56.497", "Ge 1.926 3.333 56.497"], "doped": ["Si 0.005 -0.003 0.692", "Si -1.920 3.331 0.692", "Si 3.855 -0.003 0.694", "Si 1.930 3.331 0.692", "Si 0.006 2.219 1.467", "Si -1.919 5.553 1.468", "Si 3.855 2.219 1.467", "Si 1.931 5.553 1.467", "Si 0.005 2.219 3.820", "Si -1.920 5.553 3.820", "Si 3.855 2.219 3.820", "Si 1.930 5.553 3.820", "Si 1.931 1.108 4.600", "Si 0.006 4.442 4.600", "Si 5.780 1.108 4.600", "Si 3.855 4.442 4.600", "Si 1.930 1.108 6.951", "Si 0.005 4.442 6.952", "Si 5.780 1.108 6.952", "Si 3.855 4.442 6.951", "Si 0.005 -0.004 7.730", "Si -1.920 3.331 7.731", "Si 3.855 -0.003 7.732", "Si 1.930 3.331 7.731", "Si 0.005 -0.003 10.082", "Si -1.921 3.332 10.082", "Si 3.854 -0.003 10.084", "Si 1.930 3.331 10.082", "Si 0.005 2.220 10.859", "Si -1.920 5.554 10.863", "Si 3.855 2.220 10.863", "Si 1.930 5.554 10.862", "Si 0.005 2.220 13.209", "Si -1.921 5.554 13.214", "Si 3.854 2.221 13.214", "Si 1.930 5.554 13.214", "Si 1.928 1.109 13.992", "Si 0.005 4.441 13.991", "Si 5.781 1.109 13.991", "Si 3.855 4.443 13.997", "Si 1.927 1.110 16.343", "Si 0.005 4.441 16.341", "Si 5.781 1.110 16.341", "Si 3.854 4.443 16.350", "Si 0.004 -0.001 17.128", "Si -1.918 3.330 17.126", "Si 3.855 -0.003 17.111", "Si 1.928 3.331 17.128", "Si 0.004 0.000 19.481", "Si -1.918 3.330 19.479", "Si 3.854 -0.002 19.457", "Si 1.927 3.331 19.481", "Si 0.005 2.220 20.271", "Si -1.914 5.557 20.248", "Si 3.855 2.214 20.248", "Si 1.922 5.558 20.250", "Si 0.005 2.220 22.628", "Si -1.913 5.558 22.596", "Si 3.855 2.212 22.597", "Si 1.918 5.561 22.600", "Si 1.936 1.106 23.399", "Si 0.003 4.447 23.405", "Si 5.775 1.109 23.405", "Si 3.852 4.445 23.333", "Si 1.937 1.105 25.758", "Si 0.007 4.447 25.767", "Si 5.777 1.105 25.766", "Si 3.850 4.446 25.663", "Si 0.010 -0.032 26.505", "Si -1.951 3.349 26.498", "Si 3.856 -0.003 26.570", "Si 1.958 3.341 26.504", "Ge 0.014 0.015 28.877", "Ge -2.028 3.393 28.866", "Ge 3.871 -0.013 28.982", "Ge 1.923 3.317 28.876", "Mg -0.066 2.264 30.058", "Ge -1.927 5.569 29.885", "Ge 3.839 2.217 29.886", "Ge 1.970 5.531 29.866", "Ge 0.002 2.221 32.526", "Ge -1.912 5.559 32.356", "Ge 3.853 2.209 32.357", "Ge 1.921 5.558 32.341", "Ge 1.936 1.104 33.304", "Ge 0.004 4.458 33.305", "Ge 5.765 1.100 33.305", "Ge 3.848 4.445 33.223", "Ge 1.961 1.089 35.738", "Ge 0.000 4.488 35.738", "Ge 5.738 1.088 35.737", "Ge 3.850 4.444 35.676", "Ge -0.004 0.000 36.574", "Ge -1.929 3.335 36.574", "Ge 3.846 0.002 36.699", "Ge 1.922 3.336 36.574", "Ge 0.001 -0.005 39.018", "Ge -1.927 3.335 39.018", "Ge 3.850 -0.001 39.111", "Ge 1.929 3.334 39.018", "Ge -0.002 2.223 39.899", "Ge -1.942 5.549 39.932", "Ge 3.848 2.240 39.932", "Ge 1.937 5.549 39.932", "Ge 0.001 2.221 42.341", "Ge -1.932 5.550 42.366", "Ge 3.851 2.231 42.366", "Ge 1.936 5.550 42.366", "Ge 1.922 1.112 43.232", "Ge 0.000 4.442 43.232", "Ge 5.776 1.112 43.232", "Ge 3.850 4.445 43.265", "Ge 1.926 1.110 45.670", "Ge 0.002 4.442 45.670", "Ge 5.778 1.110 45.670", "Ge 3.852 4.443 45.694", "Ge 0.001 0.003 46.557", "Ge -1.920 3.330 46.557", "Ge 3.851 -0.002 46.547", "Ge 1.923 3.330 46.557", "Ge 0.003 -0.001 48.993", "Ge -1.919 3.330 48.993", "Ge 3.853 -0.003 48.985", "Ge 1.926 3.330 48.993", "Ge 0.003 2.220 49.874", "Ge -1.921 5.554 49.866", "Ge 3.853 2.219 49.866", "Ge 1.927 5.554 49.866", "Ge 0.004 2.219 52.309", "Ge -1.920 5.554 52.303", "Ge 3.854 2.219 52.303", "Ge 1.928 5.554 52.303", "Ge 1.930 1.108 53.181", "Ge 0.004 4.443 53.181", "Ge 5.778 1.108 53.181", "Ge 3.854 4.442 53.178", "Ge 1.930 1.108 55.615", "Ge 0.005 4.443 55.615", "Ge 5.779 1.108 55.615", "Ge 3.854 4.442 55.613", "Ge 0.005 -0.004 56.493", "Ge -1.920 3.331 56.493", "Ge 3.855 -0.003 56.494", "Ge 1.930 3.331 56.493"]}, "run_times": ["r²SCAN relaxation in our DFT code, 31 runs (144 to 145 atoms): 101 to 381 s each on 16 vCPUs (AMD EPYC, Intel Xeon).", "search of the dopant's sites with the learned potential PET-MAD (144 atoms): 429 s on 16 vCPUs (AMD EPYC).", "r²SCAN single point in our DFT code, 18 runs (2 to 144 atoms): 4 to 531 s each on 16 vCPUs (AMD EPYC).", "r²SCAN single point in our DFT code, 9 runs (144 atoms): 250 to 325 s each on 32 vCPUs (AMD EPYC, Intel Xeon).", "r²SCAN single point in our DFT code, 4 runs (144 atoms): 598 to 843 s each on 60 vCPUs (Intel Xeon).", "HSE06 single point in our DFT code (144 atoms): 297 s on 60 vCPUs (Intel Xeon).", "HSE06 single point in our DFT code, 3 runs (144 atoms): 212 to 234 s each on 32 vCPUs (AMD EPYC).", "HSE06 single point in our DFT code, 6 runs (2 to 144 atoms): 5 to 175 s each on 16 vCPUs (AMD EPYC).", "r²SCAN band edges of a bulk crystal in our DFT code, 4 runs (2 atoms): 3 to 5 s each on 16 vCPUs (AMD EPYC).", "HSE06 band edges of a bulk crystal in our DFT code, 2 runs (2 atoms): 6 to 8 s each on 16 vCPUs (AMD EPYC)."]}